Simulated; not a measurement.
{"formula": "CaSiO3", "space_group": "P-1", "property": "point defect", "of": {"defect": "Li on Ca's site", "site": ["Ca", "2i", 0.0289, 0.2509, 0.0054]}, "method": {"name": "HSE06 supercell at one k-point, with the atoms held where r²SCAN left them after a search in PBEsol, and corrected for its size", "program": "VASP 6.6.1, with our DFT code for the band gap and the permittivities, and pydefect 0.10.1 for the correction", "known_error": "Only two deep acceptors' levels were checked, which were 0.06 and 0.13 eV deeper than measured; it binds localised holes less deeply than our study in r²SCAN, by up to 2 eV in the widest gaps."}, "notes": ["Only the nearest neighbours are listed, so longer bonds may be left out.", "The remaining notes are on the crystal's structure and ground state.", "The gap in r²SCAN is typically 20 to 30% too narrow, by our tests."], "caution": "Some of these results are doubtful; see the notes after them.", "values": {"host_band_gap_eV": 6.66, "stable_charges": [0, -1], "further_charges_may_be_stable": true, "transition_levels": [{"charges": "0/-1", "above_valence_band_eV": 1.03, "below_conduction_band_eV": 5.63}]}, "structure": {"cell": {"a": 7.075, "b": 7.32, "c": 7.925, "alpha": 103.42, "beta": 95.33, "gamma": 90.05}, "sites": [["Ca", "2i", 0.0289, 0.2509, 0.0054], ["Ca", "2i", 0.2602, 0.9235, 0.6996], ["Ca", "2i", 0.2633, 0.4293, 0.7039], ["Si", "2i", 0.2302, 0.5462, 0.3152], ["Si", "2i", 0.2308, 0.1119, 0.3149], ["Si", "2i", 0.4434, 0.7763, 0.103], ["O", "2i", 0.0346, 0.5634, 0.1983], ["O", "2i", 0.0357, 0.036, 0.1963], ["O", "2i", 0.2348, 0.1266, 0.5183], ["O", "2i", 0.2358, 0.6328, 0.5199], ["O", "2i", 0.2724, 0.3208, 0.2801], ["O", "2i", 0.2998, 0.731, 0.9288], ["O", "2i", 0.3298, 0.2267, 0.9021], ["O", "2i", 0.4063, 0.6293, 0.2296], ["O", "2i", 0.4075, 0.9877, 0.2273]], "relaxed_in": "r²SCAN", "starting_structure": "a measured one from the Crystallography Open Database"}, "ground_state": {"method": "r²SCAN", "program": "our DFT code", "energy_above_hull_meV_per_atom": 0, "magnetic_order": "none"}, "notes_on_the_results": {"notes": ["Charges from +1 to −1 were calculated, in a supercell of 60 atoms whose images lie 9.5 Å apart. There, at one mean-value k-point, away from Γ, VASP relaxed ten defect structures with PBEsol, and then, with r²SCAN, the best at each charge that the defect held. A relaxation stops, often at its first step in the second functional, once it is predicted to gain under 4 meV more in the first or 8 meV in the second, and that gain is counted. One that runs out of steps may have up to 50 meV left. The size correction (after Kumagai and Oba) uses a static permittivity of 6.8 to 7.3 by axis. Of three sites it is on the one that is lowest at a charge of −1, by 0.03 and 0.05 eV in PBEsol. Its other charges were started only there, and on another site its levels may differ.", "VASP then ran HSE06 on two of the defect's structures and on the perfect cell, with the atoms held. Those are the states that were stable in r²SCAN or might become so, and the hybrid hasn't tested any other charge. The valence-band top is the perfect cell's highest level, moved by r²SCAN's step from its k-point to the true top, and the gap of 6.7 eV is HSE06's by our DFT code.", "As the Fermi level rises through the gap, the defect's charge goes from 0 to −1. (0/−1) lies 1.03 eV above the valence-band top and 5.63 eV below the conduction-band bottom. No positive state was found to be stable in the gap (but no starting structure put a second hole into the first one's distortion).", "Counting from the valence-band top, the study from r²SCAN's energies, in the same gap, has (0/−1) at 2.02 eV. That study's energy at a charge of 0 isn't plain r²SCAN's, whose self-interaction tends to spread a carrier. The trapped hole's energy is taken from its orbital, as calculated in the same structure without that carrier.", "At a charge of −1, it has 5 O at 2.06 to 2.58 Å, where Ca had 7 O at 2.34 to 2.60 Å (of which 2 O are now 2.74 to 3.09 Å away), and lies 0.3 Å off the site. At a charge of 0, with one unpaired electron and 65% of the atoms' spin on one O, it has 3 O at 1.99 to 2.19 Å, where Ca had 7 O at 2.34 to 2.60 Å (of which 4 O are now 2.66 to 3.24 Å away), and lies 0.5 Å off the site.", "With self-interaction taken out, the study in r²SCAN traps a hole 2.02 eV from the valence-band top, at a charge of 0. Methods can differ by half an eV or more on such a carrier, even on one structure.", "HSE06 often makes so wide a gap too narrow, by a few tenths of an eV or, in the widest, by over 2 eV, so levels may lie further from one edge or both than is given, and one just inside the true gap may be missed."]}, "run_times": {"this_property": ["Our DFT code, r²SCAN single point (30 atoms, 24 k-points): 17 s on 4 vCPUs (AMD EPYC).", "Our DFT code, HSE06 single point with band energies (30 atoms, 18 k-points, bands at 1 k-point): 2.3 min on 16 vCPUs (AMD EPYC).", "Our DFT code, r²SCAN single point with band energies (30 atoms, 48 k-points, bands at 4 k-points): 10 s on 16 vCPUs (AMD EPYC).", "Our DFT code, r²SCAN DFPT Γ-point phonons, permittivity and Born charges with their ground state (30 atoms, 24 k-points, further k-points of its own for the field's response): 79 s on 16 vCPUs (Intel Xeon).", "pydefect, finite-size charge corrections, 17 runs: 2 to 5 s each on 4 vCPUs, summing to 37 s.", "Its runs, timed or not, include those on the perfect crystal, and the semilocal search for the defect's structures."]}}